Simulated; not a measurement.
{"formula": "GdY3Fe4O12", "space_group": "Pm", "property": "effective masses", "method": {"name": "r²SCAN+U without spin–orbit coupling or phonons, as the bare bands' conductivity masses, averaged over each edge's carriers at 300 K", "program": "The DFT code and BoltzTraP2 26.3.1"}, "notes": ["A carrier's mass is the harmonic mean over directions.", "The distance to the next band is the least at one k-point, among the states within 0.1 eV of the edge.", "A density-of-states mass is that of one band with both spins which would hold as many carriers.", "Spin–orbit coupling on its heavy atoms can change the masses markedly.", "The moments are held in their order, which a real crystal may have lost at 300 K. Another order, even of nearly the same energy, can halve or double a heavy mass.", "These masses can depend strongly on the U, and with the same U two codes differed by a quarter in one of our tests. Real carriers in such a crystal may hop as small polarons, which are left out.", "Coordinates of k are in the reciprocal axes of the conventional cell.", "The remaining notes are on the crystal's structure and ground state.", "In our tests on oxides, the gap in r²SCAN with a U missed measured ones by 0.5 eV on average, and was about as often too wide as too narrow.", "r²SCAN+U can choose the wrong magnetic order, or give one to a crystal that really has none."], "caution": "Some of these results are doubtful; see the notes after them.", "values": {"electron_mass_mₑ": 4.3, "electron_masses_by_direction_mₑ": {"along c": 2.4, "along a": 6.3, "along b": 8.0}, "electron_density_of_states_mass_mₑ": 3.4, "effective_density_of_conduction_states_at_300_K_per_cm3": 1.6e+20, "conduction_bottom_at": "zone-boundary point k = (0.5, 0.5, 0)", "distance_to_the_next_conduction_band_of_its_spin_eV": 0.01, "distance_to_the_conduction_bottom_of_the_other_spin_eV": 0.01, "hole_mass_mₑ": 2.6, "hole_masses_by_direction_mₑ": {"at 3° from c": 2.3, "at 3° from the normal to the bc plane": 2.6, "along b": 3.0}, "hole_density_of_states_mass_mₑ": 2.9, "effective_density_of_valence_states_at_300_K_per_cm3": 1.2e+20, "valence_top_at": "zone-boundary point k = (0.5, 0.5, 0)", "distance_to_the_next_valence_band_of_its_spin_eV": 0.0, "distance_to_the_valence_top_of_the_other_spin_eV": 0.0}, "structure": {"cell": {"a": 5.3, "b": 7.642, "c": 5.607, "beta": 89.97}, "sites": [["Gd", "1a", 0.0004, 0, 0.0009], ["Y", "1a", 0.4636, 0, 0.4986], ["Y", "1b", 0.5011, 0.5, 0.6341], ["Y", "1b", 0.964, 0.5, 0.1358], ["Fe", "2c", 0.4824, 0.2512, 0.0666], ["Fe", "2c", 0.9831, 0.2509, 0.5672], ["O", "1a", 0.5875, 0, 0.1066], ["O", "1a", 0.8705, 0, 0.6022], ["O", "1b", 0.0953, 0.5, 0.5263], ["O", "1b", 0.3695, 0.5, 0.0246], ["O", "2c", 0.1784, 0.1951, 0.2652], ["O", "2c", 0.2912, 0.1937, 0.761], ["O", "2c", 0.6777, 0.3087, 0.3694], ["O", "2c", 0.7895, 0.3083, 0.8706]], "relaxed_in": "r²SCAN+U (U = 2.5 eV on Fe)", "starting_structure": "a calculated one from the Materials Project"}, "ground_state": {"method": "r²SCAN+U", "program": "dft", "energy_above_hull_meV_per_atom": 1, "magnetic_order": "ferrimagnetic", "kind_of_order_is_decided_in_this_method": false}, "notes_on_the_results": {"notes": ["The remaining notes are on the crystal's structure and ground state.", "The magnetic order is undecided, since most of the net moment is that of Gd spins, alone or in chains or layers, on which the other spins' couplings largely cancel, and no order was obtained that differs only in that these alternate."], "on_the_method": {"known_error": "We have no test on magnets or on bands as narrow as its electrons', whose masses depend strongly on the functional and the U, and whose real carriers often hop as small polarons."}}, "run_times": {"this_property": ["r²SCAN+U single point with band energies, 5 runs (20 atoms, 180 k-points, spin-polarised): from 1.8 min (bands at 267 k-points) to 3.2 min (bands at 320 k-points) on 16 vCPUs (Intel Xeon), summing to 12 min.", "BoltzTraP2, band interpolation and Boltzmann transport (20 atoms, 20 bands, 647 irreducible k-points): 13 s on 4 vCPUs (AMD EPYC).", "Together these used 3.3 vCPU-hours."]}}